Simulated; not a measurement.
{"formula": "C22H20N6NiS4", "space_group": "P-1", "property": "refractive index and optical absorption", "method": {"name": "r²SCAN+rVV10 by independent particles, moved to HSE06's gap, without excitons, local fields, phonons or spin–orbit coupling", "program": "dft", "known_error": "In our tests on three crystals of molecules or rare-gas atoms the refractive index was 6 to 9% too high, partly because their relaxed cells are denser than the measured ones."}, "notes": ["The onsets rest on HSE06's gap, which is too narrow in such crystals, and leave out excitons, which lower a real edge and so take back much of that error, or reverse it. In our two tests, that gap lay 0.3 and 0.4 eV above the measured edge of absorption."], "caution": "The crystal's structure or ground state is in some doubt; see the notes after the results.", "structure": {"cell": {"a": 8.285, "b": 8.194, "c": 9.874, "alpha": 89.68, "beta": 66.86, "gamma": 75.29}, "sites": [["Ni", "1a", 0, 0, 0], ["C", "2i", 0.0688, 0.6288, 0.6779], ["C", "2i", 0.0549, 0.213, 0.487], ["C", "2i", 0.1773, 0.0802, 0.5113], ["C", "2i", 0.176, 0.1114, 0.2359], ["C", "2i", 0.2488, 0.6387, 0.9587], ["C", "2i", 0.3041, 0.9585, 0.3947], ["C", "2i", 0.3004, 0.9768, 0.255], ["C", "2i", 0.3087, 0.4651, 0.9717], ["C", "2i", 0.3598, 0.7189, 0.8542], ["C", "2i", 0.4383, 0.8129, 0.4172], ["C", "2i", 0.4629, 0.3699, 0.2441], ["N", "2i", 0.0559, 0.2267, 0.3508], ["N", "2i", 0.3171, 0.4441, 0.3265], ["N", "2i", 0.3563, 0.3216, 0.9828], ["H", "2i", -0.0119, 0.5581, 0.7583], ["H", "2i", 0.0459, 0.6892, 0.4267], ["H", "2i", 0.1498, 0.6771, 0.7237], ["H", "2i", 0.1561, 0.5488, 0.5746], ["H", "2i", 0.1728, 0.0718, 0.6222], ["H", "2i", 0.1696, 0.133, 0.1298], ["H", "2i", 0.3966, 0.8877, 0.1599], ["H", "2i", 0.396, 0.6966, 0.4174], ["H", "2i", 0.4492, 0.834, 0.5218], ["H", "2i", 0.4282, 0.2091, 0.6749], ["S", "2i", 0.0287, 0.7499, 0.0745], ["S", "2i", 0.2801, 0.933, 0.8415]], "relaxed_in": "r²SCAN+rVV10", "starting_structure": "a measured one from the Crystallography Open Database"}, "values": {"refractive_index_at_long_wavelengths": 1.94, "electronic_permittivity": 3.78, "refractive_index_at_589_nm": 2.17, "refractive_index_at_589_nm_by_polarisation": {"at 35° from c": 1.75, "at 35° from b": 2.28, "at 57° from c": 2.43}, "birefringence_at_long_wavelengths": 0.473, "birefringence_at_589_nm": 0.683, "abbe_number": null, "onset_of_direct_absorption_at_1_per_μm_eV": 2.16, "onset_above_band_gap_eV": 0.14, "onset_of_direct_absorption_at_10_per_μm_eV": 2.6, "direct_absorption_at_589_nm_per_μm": 0, "efficiency_of_an_ideal_solar_cell_0.5_μm_thick_by_direct_absorption_percent": 15.2}, "ground_state": {"method": "r²SCAN+rVV10", "program": "dft", "energy_above_hull_meV_per_atom": 255, "magnetic_order": "none"}, "notes_on_the_results": {"notes": ["Every transition is moved up by 0.87 eV, which makes the least direct gap 2.11 eV, as in HSE06. The band gap in HSE06 is 2.02 eV, and without phonons nothing is absorbed between the two.", "The transition across r²SCAN+rVV10's least direct gap, at Γ, is forbidden or nearly so: its Kane energy 2|p|²/m is under 0.01 eV. The first transition at that point whose mean Kane energy is 1 eV or more lies 2.34 eV higher.", "Some polarisation reaches 1 per μm at 2.13 eV, and each has done so by 2.93 eV. But they don't all reach it at once until 3.16 eV.", "Up to 9 eV, the mean ε₂, smoothed by 0.1 eV, has 7 peaks, of which the lowest in energy and the most prominent are 1.3 at 2.6 eV, 4.3 at 4.5 eV, 4.0 at 5.8 eV and 3.3 at 7.8 eV.", "The mean index rises by 0.1843 from 656 to 486 nm, for an Abbe number of 6.4, which doesn't count, since the crystal absorbs at or near those wavelengths.", "Sunlight (AM1.5G) offers 14.1 mA/cm² above the band gap of 2.02 eV, of which a film 500 nm thick on a mirror, with no reflection at its front, absorbs 9.6 by direct transitions. With only the radiative loss of a perfect absorber with that gap, a film's efficiency would be 15.2%.", "The remaining notes are on the crystal's structure and ground state.", "Its volume ends 7% smaller and its cell's b ends 7% shorter than in the measured structure from which it began. The calculation leaves out thermal and zero-point expansion.", "In our tests on crystals of molecules, so narrow a gap in r²SCAN+rVV10 was typically 40 to 50% narrower than HSE06's."]}, "run_times": {"this_property": ["HSE06 single point with band energies (53 atoms, 3×3×3 k-mesh, bands at 7 k-points): 41 s on 32 vCPUs (Intel Xeon).", "r²SCAN+rVV10 single point with independent-particle optics (53 atoms, 36 k-points, 232 bands, k·p interpolation between the k-points): 90 s on 16 vCPUs (Intel Xeon).", "r²SCAN+rVV10 single point with independent-particle optics (53 atoms, 36 k-points, 1 k-point for the optics, 70 empty bands): 64 s on 16 vCPUs (Intel Xeon).", "Together these used 63 vCPU-minutes."]}}